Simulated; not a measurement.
{"material": "Mg₀.₀₆₂₅Zn₀.₉₃₇₅O/Mg₀.₃₇₅Zn₀.₆₂₅O on Mg₀.₃₁₂₅Zn₀.₆₈₇₅O(0001)", "family": "junctions of wurtzite nitrides and oxides", "design": {"substrate": "Mg0.3125Zn0.6875O", "face": "0001", "first": "Mg0.0625Zn0.9375O", "second": "Mg0.375Zn0.625O"}, "junction": "Mg₀.₀₆₂₅Zn₀.₉₃₇₅O/Mg₀.₃₇₅Zn₀.₆₂₅O on Mg₀.₃₁₂₅Zn₀.₆₈₇₅O(0001)", "substrate": "Mg0.3125Zn0.6875O", "face": "0001", "method": "VASP. Each layer is strained to the substrate's lattice and relaxed in r²SCAN+rVV10. Its band edges are HSE06's, plus the shift that spin–orbit coupling gives the valence edge in r²SCAN. A superlattice of the two, relaxed in r²SCAN, lines them up. An alloy's conduction edge is the centre of its lowest unfolded valley.", "check_against_measurements": {"summary": "Against ten measured wurtzite junctions, all with GaN or ZnO as one side, changes in the barrier for holes were worse than predicting none. That comes from ScAlN on GaN, which missed a second-hand value (Jin et al., 2020, as quoted by Lonergan et al., 2026) by 0.79 eV. Our DFT code gives the same barrier within 0.01, and the cause is unchecked. Scandium was left out of these rules after that was seen. The other nine missed by 0.07 on average, where their measured barriers average only 0.11 and none is over 0.25, so they miss the bar too. Of four barriers for electrons, two came out at about half the measured value, and one at over twice it. Larger barriers are unchecked, and the gaps weren't scored.", "properties": {"barrier for electrons": {"bar": "missed, with only four measured junctions against the six needed, which were 0.18 eV off on barriers that average 0.33", "least_change_taken_as_resolved": "0.35 eV"}, "barrier for holes": {"bar": "missed, with an error in a change of 0.25 eV, or 0.09 without one junction with scandium, where predicting no change has 0.17 and the bar is half of that", "least_change_taken_as_resolved": "0.35 eV"}}, "failed": {"barrier for holes, counting one junction with scandium, which was then left out of the family": "an error in a change of 0.25 eV, against a bar of 0.09 and 0.17 for predicting no change"}}, "limits": "The atoms are at rest and the interfaces abrupt. Each layer is taken as coherent and uniform, whether or not it could be grown so. This method's gaps are mostly too small, by up to about 0.3 eV in cubic III–V compounds, 0.5 in cubic II–VI ones and 0.9 in ZnO, so it can close a narrow gap that is really open. On this polar face the layers' polarisation gives them fields. The barriers are the steps at the interfaces, without those. An alloy's small cell can split its top valence bands without any strain, which lifts its valence edge. The small cell also mixes the valleys, so the conduction edge can lie 0.3 eV above the cell's lowest level, and is then uncertain by about 0.1. The line-up is the mean over two cuts of the alloy's cell, of which the first is shown.", "definition": "A barrier is the step in energy that a carrier meets in passing from the first layer into the second, as the mean of the superlattice's two interfaces. For electrons it is the second layer's conduction edge less the first's, and for holes the first layer's valence edge less the second's.", "barriers_eV": {"HSE06": {"electrons": 0.438, "holes": 0.284}, "HSE06 with spin–orbit coupling": {"electrons": 0.438, "holes": 0.297}}, "alignment_as_calculated": "of type I, with both carriers in the first layer, though its smaller barrier is near enough to zero for the method's error to change the type", "fields_along_0001_in_the_superlattices_layers_MV_per_cm": [-0.9, 1.4], "first_layer": {"material": "Mg0.0625Zn0.9375O", "cell": "one special quasirandom structure of 32 atoms", "unstrained_a_by_Vegards_law_A": 3.229, "mean_strain_in_plane_percent": 0.03, "strain_along_growth_axis_percent": -0.17, "mean_tensile_stress_in_plane_GPa": -0.1, "mean_bond_lengths_A": {"Mg–O": 1.957, "Zn–O": 1.97}, "band_gap_eV": {"HSE06": 2.629, "HSE06 with spin–orbit coupling": 2.606}, "HSE06_valleys_above_conduction_edge_eV": {"Γ": [0.0], "U": [4.74, 4.74, 4.74], "M": [5.28, 5.28, 5.28], "K": [6.71]}, "r2SCAN_splitting_of_top_two_valence_bands_by_strain_and_the_cells_low_symmetry_eV": 0.035, "structure_before_relaxing": {"cell_A": [[6.46, 0.0, 0.0], [-3.23, 5.595, 0.0], [0.0, 0.0, 10.424]], "symbols": ["Mg", "O", "Zn", "O", "Zn", "O", "Zn", "O", "Zn", "O", "Zn", "O", "Zn", "O", "Zn", "O", "Zn", "O", "Zn", "O", "Zn", "O", "Zn", "O", "Zn", "O", "Zn", "O", "Zn", "O", "Zn", "O"], "positions_A": [[0.0, 1.865, 1.303], [0.0, 1.865, 3.258], [1.615, 0.932, 3.909], [1.615, 0.932, 0.652], [0.0, 1.865, 6.515], [0.0, 1.865, 8.47], [1.615, 0.932, 9.121], [1.615, 0.932, 5.864], [-1.615, 4.662, 1.303], [-1.615, 4.662, 3.258], [0.0, 3.73, 3.909], [0.0, 3.73, 0.652], [-1.615, 4.662, 6.515], [-1.615, 4.662, 8.47], [0.0, 3.73, 9.121], [0.0, 3.73, 5.864], [3.23, 1.865, 1.303], [3.23, 1.865, 3.258], [4.845, 0.932, 3.909], [4.845, 0.932, 0.652], [3.23, 1.865, 6.515], [3.23, 1.865, 8.47], [4.845, 0.932, 9.121], [4.845, 0.932, 5.864], [1.615, 4.662, 1.303], [1.615, 4.662, 3.258], [3.23, 3.73, 3.909], [3.23, 3.73, 0.652], [1.615, 4.662, 6.515], [1.615, 4.662, 8.47], [3.23, 3.73, 9.121], [3.23, 3.73, 5.864]]}, "structure_after_relaxing": {"cell_A": [[6.46, 0.0, 0.0], [-3.23, 5.595, 0.0], [0.0, 0.0, 10.408]], "symbols": ["Mg", "O", "Zn", "O", "Zn", "O", "Zn", "O", "Zn", "O", "Zn", "O", "Zn", "O", "Zn", "O", "Zn", "O", "Zn", "O", "Zn", "O", "Zn", "O", "Zn", "O", "Zn", "O", "Zn", "O", "Zn", "O"], "positions_A": [[0.0, 1.865, 1.275], [-0.0, 1.865, 3.241], [1.608, 0.937, 3.893], [1.608, 0.936, 0.664], [0.0, 1.865, 6.504], [0.0, 1.865, 8.482], [1.622, 0.928, 9.097], [1.613, 0.934, 5.869], [-1.606, 4.667, 1.286], [-1.613, 4.663, 3.266], [-0.0, 3.721, 3.893], [0.0, 3.722, 0.664], [-1.616, 4.662, 6.491], [-1.616, 4.661, 8.466], [-0.0, 3.738, 9.097], [-0.0, 3.727, 5.869], [3.23, 1.855, 1.286], [3.23, 1.862, 3.266], [4.852, 0.937, 3.893], [4.852, 0.936, 0.664], [3.23, 1.866, 6.491], [3.23, 1.867, 8.466], [4.838, 0.928, 9.097], [4.847, 0.934, 5.869], [1.606, 4.667, 1.286], [1.613, 4.663, 3.266], [3.23, 3.73, 3.886], [3.23, 3.73, 0.668], [1.616, 4.662, 6.491], [1.616, 4.661, 8.466], [3.23, 3.73, 9.1], [3.23, 3.73, 5.863]]}}, "second_layer": {"material": "Mg0.375Zn0.625O", "cell": "one special quasirandom structure of 32 atoms", "unstrained_a_by_Vegards_law_A": 3.231, "mean_strain_in_plane_percent": -0.03, "strain_along_growth_axis_percent": -0.52, "mean_tensile_stress_in_plane_GPa": -0.9, "mean_bond_lengths_A": {"Mg–O": 1.957, "Zn–O": 1.972}, "band_gap_eV": {"HSE06": 3.351, "HSE06 with spin–orbit coupling": 3.341}, "HSE06_valleys_above_conduction_edge_eV": {"Γ": [0.0], "U": [4.44, 4.43, 4.43], "M": [5.12, 5.11, 5.11], "K": [5.95]}, "r2SCAN_splitting_of_top_two_valence_bands_by_strain_and_the_cells_low_symmetry_eV": 0.038, "structure_before_relaxing": {"cell_A": [[6.46, 0.0, 0.0], [-3.23, 5.595, 0.0], [0.0, 0.0, 10.418]], "symbols": ["Mg", "O", "Zn", "O", "Zn", "O", "Mg", "O", "Zn", "O", "Mg", "O", "Zn", "O", "Zn", "O", "Zn", "O", "Zn", "O", "Zn", "O", "Mg", "O", "Zn", "O", "Zn", "O", "Mg", "O", "Mg", "O"], "positions_A": [[0.0, 1.865, 1.302], [0.0, 1.865, 3.256], [1.615, 0.932, 3.907], [1.615, 0.932, 0.651], [0.0, 1.865, 6.511], [0.0, 1.865, 8.465], [1.615, 0.932, 9.116], [1.615, 0.932, 5.86], [-1.615, 4.662, 1.302], [-1.615, 4.662, 3.256], [0.0, 3.73, 3.907], [0.0, 3.73, 0.651], [-1.615, 4.662, 6.511], [-1.615, 4.662, 8.465], [0.0, 3.73, 9.116], [0.0, 3.73, 5.86], [3.23, 1.865, 1.302], [3.23, 1.865, 3.256], [4.845, 0.932, 3.907], [4.845, 0.932, 0.651], [3.23, 1.865, 6.511], [3.23, 1.865, 8.465], [4.845, 0.932, 9.116], [4.845, 0.932, 5.86], [1.615, 4.662, 1.302], [1.615, 4.662, 3.256], [3.23, 3.73, 3.907], [3.23, 3.73, 0.651], [1.615, 4.662, 6.511], [1.615, 4.662, 8.465], [3.23, 3.73, 9.116], [3.23, 3.73, 5.86]]}, "structure_after_relaxing": {"cell_A": [[6.46, 0.0, 0.0], [-3.23, 5.595, 0.0], [0.0, 0.0, 10.362]], "symbols": ["Mg", "O", "Zn", "O", "Zn", "O", "Mg", "O", "Zn", "O", "Mg", "O", "Zn", "O", "Zn", "O", "Zn", "O", "Zn", "O", "Zn", "O", "Mg", "O", "Zn", "O", "Zn", "O", "Mg", "O", "Mg", "O"], "positions_A": [[-0.0, 1.861, 1.271], [-0.001, 1.877, 3.234], [1.592, 0.927, 3.882], [1.601, 0.936, 0.635], [-0.007, 1.888, 6.482], [-0.001, 1.861, 8.463], [1.625, 0.932, 9.027], [1.607, 0.928, 5.865], [-1.626, 4.674, 1.276], [-1.613, 4.658, 3.256], [-0.004, 3.727, 3.86], [0.0, 3.728, 0.682], [-1.603, 4.64, 6.468], [-1.62, 4.661, 8.446], [0.014, 3.745, 9.054], [0.014, 3.735, 5.822], [3.224, 1.846, 1.279], [3.223, 1.853, 3.26], [4.86, 0.94, 3.878], [4.853, 0.938, 0.642], [3.236, 1.865, 6.466], [3.231, 1.866, 8.446], [4.836, 0.931, 9.036], [4.852, 0.926, 5.86], [1.62, 4.677, 1.288], [1.609, 4.661, 3.272], [3.234, 3.726, 3.869], [3.224, 3.722, 0.648], [1.614, 4.659, 6.454], [1.631, 4.67, 8.418], [3.229, 3.724, 9.04], [3.225, 3.73, 5.853]]}}, "superlattice_before_relaxing": {"cell_A": [[6.46, 0.0, 0.0], [-3.23, 5.595, 0.0], [0.0, 0.0, 31.155]], "symbols": ["Mg", "O", "Zn", "O", "Zn", "O", "Zn", "O", "Zn", "O", "Zn", "O", "Zn", "O", "Zn", "O", "Zn", "O", "Zn", "O", "Zn", "O", "Zn", "O", "Zn", "O", "Zn", "O", "Zn", "O", "Zn", "O", "Mg", "O", "Zn", "O", "Zn", "O", "Zn", "O", "Zn", "O", "Zn", "O", "Zn", "O", "Zn", "O", "Mg", "O", "Zn", "O", "Zn", "O", "Mg", "O", "Zn", "O", "Mg", "O", "Zn", "O", "Zn", "O", "Zn", "O", "Zn", "O", "Zn", "O", "Mg", "O", "Zn", "O", "Zn", "O", "Mg", "O", "Mg", "O", "Mg", "O", "Zn", "O", "Zn", "O", "Mg", "O", "Zn", "O", "Zn", "O", "Zn", "O", "Zn", "O"], "positions_A": [[0.0, 1.865, 1.275], [-0.0, 1.865, 3.241], [1.608, 0.937, 3.893], [1.608, 0.936, 0.664], [0.0, 1.865, 6.504], [0.0, 1.865, 8.482], [1.622, 0.928, 9.097], [1.613, 0.934, 5.869], [-1.606, 4.667, 1.286], [-1.613, 4.663, 3.266], [-0.0, 3.721, 3.893], [0.0, 3.722, 0.664], [-1.616, 4.662, 6.491], [-1.616, 4.661, 8.466], [-0.0, 3.738, 9.097], [-0.0, 3.727, 5.869], [3.23, 1.855, 1.286], [3.23, 1.862, 3.266], [4.852, 0.937, 3.893], [4.852, 0.936, 0.664], [3.23, 1.866, 6.491], [3.23, 1.867, 8.466], [4.838, 0.928, 9.097], [4.847, 0.934, 5.869], [1.606, 4.667, 1.286], [1.613, 4.663, 3.266], [3.23, 3.73, 3.886], [3.23, 3.73, 0.668], [1.616, 4.662, 6.491], [1.616, 4.661, 8.466], [3.23, 3.73, 9.1], [3.23, 3.73, 5.863], [0.0, 1.865, 11.683], [-0.0, 1.865, 13.649], [1.608, 0.937, 14.301], [1.608, 0.936, 11.072], [-1.606, 4.667, 11.694], [-1.613, 4.663, 13.674], [-0.0, 3.721, 14.301], [0.0, 3.722, 11.072], [3.23, 1.855, 11.694], [3.23, 1.862, 13.674], [4.852, 0.937, 14.301], [4.852, 0.936, 11.072], [1.606, 4.667, 11.694], [1.613, 4.663, 13.674], [3.23, 3.73, 14.294], [3.23, 3.73, 11.076], [-0.0, 1.861, 16.883], [-0.001, 1.877, 18.846], [1.592, 0.927, 19.494], [1.601, 0.936, 16.247], [-0.007, 1.888, 22.094], [-0.001, 1.861, 24.075], [1.625, 0.932, 24.639], [1.607, 0.928, 21.477], [-1.626, 4.674, 16.888], [-1.613, 4.658, 18.868], [-0.004, 3.727, 19.472], [0.0, 3.728, 16.294], [-1.603, 4.64, 22.08], [-1.62, 4.661, 24.058], [0.014, 3.745, 24.666], [0.014, 3.735, 21.434], [3.224, 1.846, 16.891], [3.223, 1.853, 18.872], [4.86, 0.94, 19.49], [4.853, 0.938, 16.254], [3.236, 1.865, 22.078], [3.231, 1.866, 24.058], [4.836, 0.931, 24.648], [4.852, 0.926, 21.472], [1.62, 4.677, 16.9], [1.609, 4.661, 18.884], [3.234, 3.726, 19.481], [3.224, 3.722, 16.26], [1.614, 4.659, 22.066], [1.631, 4.67, 24.03], [3.229, 3.724, 24.652], [3.225, 3.73, 21.465], [-0.0, 1.861, 27.246], [-0.001, 1.877, 29.209], [1.592, 0.927, 29.856], [1.601, 0.936, 26.609], [-1.626, 4.674, 27.25], [-1.613, 4.658, 29.231], [-0.004, 3.727, 29.834], [0.0, 3.728, 26.656], [3.224, 1.846, 27.253], [3.223, 1.853, 29.234], [4.86, 0.94, 29.852], [4.853, 0.938, 26.617], [1.62, 4.677, 27.263], [1.609, 4.661, 29.246], [3.234, 3.726, 29.843], [3.224, 3.722, 26.623]]}, "superlattice_after_relaxing": {"cell_A": [[6.46, 0.0, 0.0], [-3.23, 5.595, 0.0], [0.0, 0.0, 31.155]], "symbols": ["Mg", "O", "Zn", "O", "Zn", "O", "Zn", "O", "Zn", "O", "Zn", "O", "Zn", "O", "Zn", "O", "Zn", "O", "Zn", "O", "Zn", "O", "Zn", "O", "Zn", "O", "Zn", "O", "Zn", "O", "Zn", "O", "Mg", "O", "Zn", "O", "Zn", "O", "Zn", "O", "Zn", "O", "Zn", "O", "Zn", "O", "Zn", "O", "Mg", "O", "Zn", "O", "Zn", "O", "Mg", "O", "Zn", "O", "Mg", "O", "Zn", "O", "Zn", "O", "Zn", "O", "Zn", "O", "Zn", "O", "Mg", "O", "Zn", "O", "Zn", "O", "Mg", "O", "Mg", "O", "Mg", "O", "Zn", "O", "Zn", "O", "Mg", "O", "Zn", "O", "Zn", "O", "Zn", "O", "Zn", "O"], "positions_A": [[0.0, 1.871, 1.28], [-0.002, 1.863, 3.238], [1.606, 0.933, 3.883], [1.601, 0.94, 0.66], [-0.004, 1.86, 6.505], [-0.005, 1.86, 8.485], [1.617, 0.923, 9.103], [1.608, 0.93, 5.863], [-1.599, 4.663, 1.273], [-1.614, 4.661, 3.254], [-0.002, 3.72, 3.884], [0.0, 3.714, 0.634], [-1.621, 4.657, 6.484], [-1.621, 4.656, 8.466], [-0.005, 3.733, 9.103], [-0.004, 3.722, 5.863], [3.23, 1.857, 1.271], [3.228, 1.86, 3.253], [4.849, 0.933, 3.883], [4.859, 0.942, 0.661], [3.226, 1.862, 6.484], [3.225, 1.861, 8.466], [4.833, 0.923, 9.102], [4.844, 0.93, 5.862], [1.599, 4.664, 1.271], [1.61, 4.661, 3.253], [3.228, 3.728, 3.871], [3.231, 3.733, 0.658], [1.612, 4.657, 6.484], [1.611, 4.657, 8.466], [3.224, 3.725, 9.102], [3.225, 3.725, 5.853], [-0.006, 1.86, 11.702], [-0.008, 1.861, 13.669], [1.608, 0.927, 14.309], [1.597, 0.933, 11.083], [-1.612, 4.661, 11.7], [-1.62, 4.654, 13.683], [-0.006, 3.723, 14.317], [-0.006, 3.711, 11.082], [3.224, 1.849, 11.696], [3.224, 1.857, 13.677], [4.838, 0.926, 14.311], [4.851, 0.933, 11.082], [1.6, 4.661, 11.699], [1.606, 4.655, 13.682], [3.222, 3.721, 14.305], [3.224, 3.725, 11.081], [-0.006, 1.853, 16.895], [-0.002, 1.879, 18.852], [1.593, 0.929, 19.502], [1.597, 0.933, 16.283], [-0.002, 1.889, 22.098], [0.009, 1.858, 24.074], [1.637, 0.936, 24.639], [1.615, 0.933, 21.48], [-1.622, 4.663, 16.898], [-1.611, 4.658, 18.877], [-0.01, 3.725, 19.483], [-0.006, 3.711, 16.3], [-1.596, 4.645, 22.085], [-1.613, 4.666, 24.06], [0.025, 3.746, 24.662], [0.02, 3.738, 21.437], [3.223, 1.845, 16.904], [3.226, 1.856, 18.882], [4.861, 0.938, 19.5], [4.85, 0.932, 16.287], [3.245, 1.87, 22.084], [3.24, 1.868, 24.059], [4.843, 0.934, 24.645], [4.857, 0.922, 21.478], [1.606, 4.664, 16.909], [1.601, 4.657, 18.891], [3.232, 3.73, 19.491], [3.22, 3.72, 16.286], [1.616, 4.658, 22.072], [1.643, 4.674, 24.028], [3.238, 3.725, 24.647], [3.227, 3.737, 21.472], [0.007, 1.867, 27.247], [0.003, 1.9, 29.207], [1.604, 0.942, 29.839], [1.606, 0.949, 26.6], [-1.615, 4.683, 27.239], [-1.604, 4.671, 29.217], [0.004, 3.753, 29.83], [0.009, 3.729, 26.646], [3.234, 1.858, 27.239], [3.232, 1.872, 29.215], [4.86, 0.946, 29.839], [4.866, 0.95, 26.605], [1.628, 4.686, 27.245], [1.612, 4.673, 29.221], [3.234, 3.745, 29.831], [3.234, 3.733, 26.606]]}, "run_times": ["r²SCAN+rVV10 relaxation of a strained layer in VASP, 2 runs (32 atoms): 1,433 to 2,313 s each on 16 vCPUs (AMD EPYC).", "r²SCAN and HSE06 levels of a strained layer in VASP, 2 runs (32 atoms): 3,245 to 4,123 s each on 16 vCPUs (AMD EPYC, Intel Xeon).", "r²SCAN levels of a strained layer, without and with spin–orbit coupling, in VASP, 2 runs (32 atoms): 938 to 1,581 s each on 16 vCPUs (AMD EPYC, Intel Xeon).", "r²SCAN relaxation of the superlattice in VASP, 2 runs (96 atoms): 909 to 1,888 s each on 60 vCPUs (Intel Xeon)."]}